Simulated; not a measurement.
{"formula": "SrRhZn11", "space_group": "C2/m", "property": "Bader charges", "method": {"name": "r²SCAN, with Bader's analysis of the density", "program": "our DFT code", "known_error": "In our tests on over 100 crystals, our DFT code's and VASP's mean charges of an element differed by 0.01 e in the median, and by about 0.3 e at most, in perchlorates, where our DFT code's match a calculation with all the electrons."}, "notes": ["Sites are numbered by element in the order of the structure's list, and are given only where an element's atoms differ by 0.05 e or more.", "A Bader charge is not an oxidation state: in a salt it's usually smaller, and in an alloy it also counts how the atoms share the space.", "Our own script averages the atoms' charges, and gives any maximum of the density on a bond between two like atoms of a non-metal or metalloid to those atoms.", "Electrons between the atoms, as in an electride, count as an atom's unless the density has a maximum there."], "structure": {"cell": {"a": 5.07, "b": 12.819, "c": 6.864, "beta": 112.39}, "sites": [["Sr", "2a", 0, 0, 0], ["Rh", "2d", 0, 0.5, 0.5], ["Zn", "2c", 0, 0, 0.5], ["Zn", "4e", 0.25, 0.25, 0], ["Zn", "8j", 0.1127, 0.3837, 0.2315], ["Zn", "8j", 0.1996, 0.1758, 0.36]], "relaxed_in": "r²SCAN", "starting_structure": "a calculated one from the Alexandria database"}, "values": {"mean_charges_e": {"Sr": 1.32, "Rh": -0.88, "Zn": -0.04}, "charges_of_unlike_sites_e": {"Zn1": 0.05, "Zn2": -0.17, "Zn3": -0.06, "Zn4": 0.02}, "mean_basin_volumes_Å3": {"Sr": 17.8, "Rh": 19.0, "Zn": 15.4}}, "ground_state": {"method": "r²SCAN", "program": "our DFT code", "energy_above_hull_meV_per_atom": 62, "magnetic_order": "none"}, "run_times": {"this_property": ["Our DFT code, r²SCAN single point with Bader charges (13 atoms, 450 k-points): 43 s on 16 vCPUs (Intel Xeon)."]}}